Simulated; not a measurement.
{"formula": "C7H3NO4Pb", "space_group": "P2_1/c", "property": "orbital make-up of the electronic states", "method": {"name": "r²SCAN+rVV10, with Löwdin's projections of the states", "program": "our DFT code", "known_error": "In our tests on 61 crystals, our DFT code and VASP agreed within 0.05 eV on a centre and 1 point on a share nine times in ten, but another choice of orbitals often changes a share by 10 to 60% of itself, and typically moves a centre by 0.1 eV, or by 0.3 for an early metal's d and 0.7 for a metal's p."}, "notes": ["Our DFT code projects the states on free atoms' orbitals, made orthogonal by Löwdin's method, and our own script averages over energy, so counts and shares are approximate.", "A shell's centre is the mean energy of the middle 80% of its filled states, over all its element's atoms, and its marks are the means around their 10% and 90% points. Its count includes its share of the bonds, so a formally empty shell has one too.", "Energies are from the valence-band top, and states are counted down to −12 eV, or −17 for Pb 6s. A shell may have gaps between its marks, so its centre is a mean and needn't be a level. Weight in a distant band can pull a mark far out, and the centre too.", "The shares of the highest filled and the lowest empty state are means over any states that are degenerate with them. Those within 0.3 eV can differ, since a flatter band nearby can outweigh that state.", "The rest of the states lies in shells that aren't named, such as most elements' outer s, or in no orbital, as between the atoms.", "These states are calculated without spin–orbit coupling, which would split Pb 6p.", "The remaining notes are on the crystal's structure and ground state.", "The gap in r²SCAN+rVV10 is typically 20 to 30% too narrow, by our tests."], "caution": "Some of these results are doubtful; see the notes after them.", "structure": {"cell": {"a": 11.535, "b": 4.436, "c": 14.106, "beta": 89.76}, "sites": [["Pb", "4e", 0.1066, 0.0257, 0.3588], ["C", "4e", 0.1123, 0.1556, 0.1237], ["C", "4e", 0.2223, 0.5241, 0.6326], ["C", "4e", 0.2716, 0.0666, 0.9603], ["C", "4e", 0.2986, 0.5583, 0.5565], ["C", "4e", 0.3398, 0.6975, 0.2312], ["C", "4e", 0.4002, 0.7204, 0.571], ["C", "4e", 0.4213, 0.6563, 0.1595], ["O", "4e", 0.0349, 0.1086, 0.1869], ["O", "4e", 0.1015, 0.1579, 0.5582], ["O", "4e", 0.1923, 0.5665, 0.4136], ["O", "4e", 0.3254, 0.21, 0.4303], ["N", "4e", 0.2426, 0.6451, 0.718], ["H", "4e", 0.3518, 0.6008, 0.301], ["H", "4e", 0.462, 0.7479, 0.014], ["H", "4e", 0.5002, 0.5316, 0.1727]], "relaxed_in": "r²SCAN+rVV10", "starting_structure": "a measured one from the Crystallography Open Database"}, "values": {"filled_shells": {"Pb 6s": {"electrons_per_atom": 1.9, "centre_eV": -4.99, "lower_mark_eV": -8.3, "upper_mark_eV": -0.3}, "Pb 6p": {"electrons_per_atom": 0.9, "centre_eV": -3.52, "lower_mark_eV": -7.5, "upper_mark_eV": -1.1}, "C 2p": {"electrons_per_atom": 2.5, "centre_eV": -5.4, "lower_mark_eV": -10.4, "upper_mark_eV": -1.4}, "O 2p": {"electrons_per_atom": 4.7, "centre_eV": -3.16, "lower_mark_eV": -7.1, "upper_mark_eV": -0.6}, "N 2p": {"electrons_per_atom": 3.6, "centre_eV": -4.28, "lower_mark_eV": -9.8, "upper_mark_eV": -1.2}, "H 1s": {"electrons_per_atom": 0.7, "centre_eV": -6.05, "lower_mark_eV": -10.5, "upper_mark_eV": -3.3}}, "shares_within_0.3_eV_of_the_valence_band_top_percent": {"O 2p": 63, "Pb 6s": 14, "C 2p": 12, "N 2p": 5, "Pb 6p": 2, "H 1s": 1, "the rest": 4}, "shares_within_0.3_eV_of_the_conduction_band_bottom_percent": {"C 2p": 63, "N 2p": 17, "O 2p": 13, "Pb 6p": 2, "the rest": 4}, "shares_of_the_highest_filled_state_percent": {"O 2p": 58, "Pb 6s": 16, "C 2p": 13, "N 2p": 7, "Pb 6p": 3, "H 1s": 1, "the rest": 3}, "shares_of_the_lowest_empty_state_percent": {"C 2p": 65, "O 2p": 16, "N 2p": 13, "Pb 6p": 2, "the rest": 4}}, "ground_state": {"method": "r²SCAN+rVV10", "program": "our DFT code", "energy_above_hull_meV_per_atom": 205, "magnetic_order": "none"}, "notes_on_the_results": {"notes": ["What a shell has below the lowest energy that is counted, as in the 2s bands of N, O and F, is left out, so its count can be short. That limit may run through a band here, so the marks and centres of C 2p and H 1s may depend on it."]}, "run_times": {"this_property": ["Our DFT code, r²SCAN+rVV10 single point with density of states (64 atoms, 54 k-points, 260-point k-mesh for the density of states): 2.6 min on 16 vCPUs (AMD EPYC)."]}}